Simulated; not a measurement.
{"formula": "Li2ThP2", "space_group": "P-3m1", "property": "phonon spectrum", "method": {"name": "harmonic phonons by finite displacements in r²SCAN", "program": "The DFT code for the forces and phonopy 4.13 for the interpolation, with our own scripts for the force constants and sums", "known_error": "In our tests of r²SCAN on insulators without moments, the highest optical frequency at Γ, without any longitudinal shift, was typically 1.3% from the measured one (91 crystals) and the entropy at 298 K 1.2% (62), with nine in ten within about 6 and 4%, but one soft polar mode was 30% too low."}, "notes": ["The force constants are from frozen waves at 8 distinct wavevectors, on a superlattice that is at least 13 Å across.", "The LO–TO splitting is from Born charges and ε∞ found by perturbation theory with r²SCAN.", "The optical frequencies at Γ are without the shift of the longitudinal modes.", "The sums over the modes are given whether or not the crystal survives to each temperature, and leave out anharmonicity and thermal expansion.", "An instability between the calculated wavevectors could be missed, as could a weak one to a uniform strain.", "The Debye temperature is that of a Debye spectrum with the same mean frequency, and can lie far from the usual one, which rests on the sound waves.", "The dispersion's lines are in the reciprocal axes of the conventional cell, and run from Γ up to the wave that doubles the primitive cell. A point with * is interpolated, which is least sure for the lowest branches, and can make a real mode imaginary. At ζ = 0 the longitudinal modes have their shift for that direction.", "The vibrations are calculated without spin–orbit coupling, which can shift them with such heavy atoms.", "The remaining notes are on the crystal's structure and ground state.", "The gap in r²SCAN is typically 20 to 30% too narrow, by our tests."], "values": {"has_imaginary_modes": false, "highest_frequency_cm-1": 429, "optical_frequencies_at_gamma_cm-1": [158, 158, 205, 205, 230, 287, 302, 302, 340, 340, 356, 370], "highest_longitudinal_frequency_at_gamma_cm-1": 428, "frequencies_at_zone_boundary_cm-1": {"A": [43, 43, 77, 179, 179, 183, 183, 228, 295, 307, 307, 336, 336, 373, 429], "L": [73, 85, 119, 185, 220, 225, 239, 250, 278, 284, 296, 305, 336, 368, 388], "M": [73, 86, 127, 198, 208, 226, 244, 247, 282, 291, 293, 304, 337, 365, 380]}, "dispersion_cm-1": {"(ζ, 0, 0)": {"ζ = 0": [0, 0, 0, 158, 200, 205, 205, 230, 287, 302, 340, 340, 356, 365, 370], "ζ = 1/8*": [32, 36, 58, 163, 206, 207, 210, 227, 284, 299, 332, 339, 354, 362, 376], "ζ = 1/4": [58, 63, 99, 175, 212, 218, 223, 227, 274, 291, 320, 337, 339, 367, 379], "ζ = 3/8*": [71, 79, 120, 189, 212, 221, 237, 249, 267, 283, 308, 319, 338, 367, 380], "ζ = 1/2": [73, 86, 127, 198, 208, 226, 244, 247, 282, 291, 293, 304, 337, 365, 380]}, "(ζ, ζ, 0)": {"ζ = 0": [0, 0, 0, 158, 200, 205, 205, 230, 287, 302, 340, 340, 356, 365, 370], "ζ = 1/6*": [63, 73, 106, 184, 218, 218, 227, 229, 270, 288, 315, 331, 340, 369, 378], "ζ = 1/4": [73, 96, 121, 204, 224, 231, 240, 247, 268, 274, 302, 311, 344, 370, 372], "ζ = 1/3*": [73, 114, 114, 214, 233, 233, 241, 241, 269, 290, 295, 295, 346, 369, 369], "ζ = 1/2": [73, 86, 127, 198, 208, 226, 244, 247, 282, 291, 293, 304, 337, 365, 380]}, "(0, 0, ζ)": {"ζ = 0": [0, 0, 0, 158, 158, 205, 205, 254, 287, 302, 302, 340, 340, 370, 428], "ζ = 1/8*": [16, 16, 28, 160, 160, 203, 203, 250, 289, 303, 303, 339, 339, 370, 428], "ζ = 1/4*": [30, 30, 52, 164, 164, 198, 198, 241, 292, 304, 304, 338, 338, 371, 428], "ζ = 3/8*": [39, 39, 70, 172, 172, 190, 190, 232, 294, 306, 306, 336, 336, 372, 428], "ζ = 1/2": [43, 43, 77, 179, 179, 183, 183, 228, 295, 307, 307, 336, 336, 373, 429]}}, "density_of_states": {"bin_width_cm-1": 25, "percent_of_modes": [0, 1, 8, 5, 5, 0, 1, 5, 14, 12, 6, 10, 10, 9, 7, 5, 1, 0]}, "mean_frequency_cm-1": 242, "mean_frequency_by_element_cm-1": {"Li": 317, "Th": 98, "P": 239}, "debye_temperature_of_the_mean_frequency_K": 464, "widest_gap_cm-1": 31, "branch_groups": [{"branches": 3, "range_cm-1": [0, 127], "kinetic_energy_percent": {"Th": 91}}, {"branches": 12, "range_cm-1": [158, 429], "kinetic_energy_percent": {"Li": 50, "P": 48}}], "zero_point_energy_meV_per_atom": 44.9, "vibrational_free_energy_meV_per_atom": {"50 K": 45, "100 K": 42, "200 K": 30, "298 K": 8, "600 K": -101, "1000 K": -302}, "vibrational_entropy_J_per_K_mol_atoms": {"50 K": 2.0, "100 K": 6.8, "200 K": 17.4, "298 K": 25.6, "600 K": 41.9, "1000 K": 54.4}, "isochoric_heat_capacity_J_per_K_mol_atoms": {"50 K": 3.9, "100 K": 10.8, "200 K": 19.1, "298 K": 22.0, "600 K": 24.2, "1000 K": 24.7}, "isochoric_specific_heat_at_298_K_J_per_g_K": 0.357, "mean_on_site_force_constant_N_per_m": {"Li": 42, "Th": 165, "P": 109}, "rms_displacement_along_one_axis_at_298_K_Å": {"Li": 0.122, "Th": 0.074, "P": 0.082}, "rms_displacement_along_one_axis_at_0_K_Å": {"Li": 0.09, "Th": 0.03, "P": 0.05}, "rms_displacement_by_axis_at_298_K_Å": {"Li": {"c": 0.113, "perpendicular to c": 0.127}, "Th": {"c": 0.083, "perpendicular to c": 0.069}, "P": {"c": 0.083, "perpendicular to c": 0.082}}}, "structure": {"cell": {"a": 4.207, "c": 6.779}, "sites": [["Li", "2d", "1/3", "2/3", 0.3817], ["Th", "1a", 0, 0, 0], ["P", "2d", "1/3", "2/3", 0.7632]], "relaxed_in": "r²SCAN", "starting_structure": "a calculated one from the Open Quantum Materials Database"}, "ground_state": {"method": "r²SCAN", "program": "dft", "energy_above_hull_meV_per_atom": 0, "magnetic_order": "none"}, "notes_on_the_results": {"notes": ["The zone's boundary is listed only where a wave doubles the cell. The softest mode there has 86% of its kinetic energy on Th and 13% on P, and moves the atoms mostly perpendicular to c. Th moves furthest."]}, "run_times": {"this_property": ["r²SCAN single point, 22 runs: from 5 s (5 atoms, 288 k-points) to 15 s (10 atoms, 144 k-points) on 4 vCPUs (AMD EPYC), summing to 4.4 min.", "r²SCAN single point, 18 runs (20 atoms, 72 k-points): 9 to 57 s each on 16 vCPUs, summing to 5.9 min.", "r²SCAN DFPT permittivity and Born charges with their ground state (5 atoms, 196 k-points, 700-point k-mesh for the density and further k-points of its own for the field's response): 21 s on 4 vCPUs (AMD EPYC).", "phonopy, phonon spectrum and thermal properties from given force constants (5 atoms): 3 s on 4 vCPUs (AMD EPYC).", "phonopy, phonon density of states from given force constants (5 atoms): 3 s on 4 vCPUs (AMD EPYC).", "phonopy, phonon dispersion from given force constants (5 atoms): 2 s on 4 vCPUs (AMD EPYC).", "Together these used 1.9 vCPU-hours."]}}